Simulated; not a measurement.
{"series": "Quadrupole couplings: pairs of H in oxygen vacancies in amorphous Ga–Zn oxide (Ga:Zn = 1:5)", "what_changes": "the site", "about": "These values are gathered from the members' own records, and the series may have further members that aren't given here. A pair of members is compared in the methods that have both. The methods disagree on it if two put it in opposite orders, each by more than any stated margin, and it's otherwise too close to tell if one is within that margin. Signs are counted likewise. A percentage is null where the mean size is within the margin. Agreement between methods doesn't show that they're right.", "quantities": [{"quantity": "the size of ⁷¹Ga's C_Q at the nearest metal to an H on metal at charge 0, in MHz", "methods_and_checks": ["Plane-wave PAW DFT in VASP 6.6.1, with the potentials In_d, Ga_d_GW, Zn, O and H, at 450 eV, in a periodic amorphous cell of about 72 metal atoms, made self-consistent at the one k-point (¼, ¼, ¼). Each run begins with a rough one in PBEsol, which in a charged cell gives a BRMIX warning, as it starts from neutral atoms. Every run is a single point at a structure that r²SCAN relaxed in our DFT code, in a cell that a learned potential had quenched. A defect's structure is a minimum from a search about one site. It needn't be the lowest there, nor its charge the stable one. The cell has one defect for about 100 O, and a uniform background cancels any charge. Its O are matched to the perfect film's by the least movement, which also names any vacant site, and a distance from the defect is from the nearest of that site and its H. r²SCAN and LAK are meta-GGAs, and HSE06 is a screened hybrid. A quadrupole coupling, as NMR sees it, is C_Q = eQV_zz/h, where V_zz is the largest principal value in size of the electric field gradient at the nucleus, with the atoms at rest and no spin. η is that tensor's asymmetry, from 0 to 1, and near 1 the sign of C_Q means little. Q is 2.85783 for ²H, −25.58 for ¹⁷O, 772 for ¹¹⁵In, 107 for ⁷¹Ga and 122 for ⁶⁷Zn, in mb (Pyykkö, Mol. Phys. 116, 1328, 2018), the last good to 8%. The cores are frozen, so their polarisation is left out. The atoms described are any H, any hydroxyl's O, the nearest metal to any H on metal and, where electrons are trapped, the nearby metal or pair of metals whose spheres gain most s electrons in r²SCAN. Beside an H, those must also match the metals that hold the electrons in our DFT code. If that leaves no O or no metal, the most changed one is added, which is that within 4 Å whose 1s level the defect moves most, up or down. In, Ga and Zn count as bonded to O within 2.65, 2.35 and 2.5 Å, and to H within 2.45, 2.2 and 2.25, and H to O within 1.3. Against PySCF's r²SCAN with all electrons in 11 small molecules, the gradients at In, Ga and Zn were on average 10 to 12% too small with the usual potentials, and 2 to 4% with semicore ones, which free the next s and p shells. With either they were about 4% too small at O, and 3% too large at H. In four cells of amorphous InGaZnO₄, semicore potentials raised In's by 10%, Ga's by 9% and Zn's by 4%. No value here is corrected for that. In five defects' cells with the usual potentials, a cutoff of 600 eV or four k-points moved an element's in r²SCAN by under 1% on average. No larger cell was tried, and no second code has repeated a film. Against seven measured couplings of Zn, Ga and O in crystalline oxides and hydroxides, r²SCAN's median miss was 20%, which misses our bar of 15%, LAK's 20% and HSE06's 18%. r²SCAN's were 20 to 26% too small at three Ga, 43% at the one Zn, and up to 17% too large at three O. With semicore potentials, which we tried afterwards, its median miss was 18%. We found none at In or H, or in a film."], "members": [{"member": "cell 1, site 86, Ga 4 (3 O and 1 H)", "note": "Its form leaves a lasting rearrangement of the film.", "r²SCAN": 22.3, "LAK": 22.3, "HSE06": 23.4}, {"member": "cell 1, site 86, Ga 8 (3 O and 1 H)", "note": "Its form leaves a lasting rearrangement of the film.", "r²SCAN": 19.6, "LAK": 19.6, "HSE06": 20.2}, {"member": "cell 3, site 84, Ga 4 (3 O and 1 H)", "note": "Its form leaves a lasting rearrangement of the film.", "r²SCAN": 6.7, "LAK": 6.5, "HSE06": 6.8}, {"member": "cell 4, site 130, Ga 6 (3 O and 1 H)", "r²SCAN": 17.1, "LAK": 17.0, "HSE06": 17.5}, {"member": "cell 6, site 100, Ga 3 (3 O and 1 H)", "note": "Its form leaves a lasting rearrangement of the film. Its form lies over another that a wider search found at its site.", "r²SCAN": 8.9, "LAK": 9.0, "HSE06": 9.6}, {"member": "cell 6, site 100, from a later search, Ga 3 (3 O and 1 H)", "r²SCAN": 8.2, "LAK": 8.2, "HSE06": 8.8}], "agreement": {"margin": 0.2, "all methods": {"on_each_member's_sign": {"agree": 6, "disagree": 0}, "on_each_pair's_order": {"agree": 15, "disagree": 0}}, "LAK against r²SCAN": {"on_each_member's_sign": {"agree": 6, "disagree": 0}, "on_each_pair's_order": {"agree": 15, "disagree": 0}, "mean_difference": -0.0333, "mean_absolute_difference_as_percent_of_the_mean_size": 0.5, "mean_absolute_difference_in_changes_between_members_as_percent_of_their_mean_size": 1.5}, "HSE06 against r²SCAN": {"on_each_member's_sign": {"agree": 6, "disagree": 0}, "on_each_pair's_order": {"agree": 15, "disagree": 0}, "mean_difference": 0.583, "mean_absolute_difference_as_percent_of_the_mean_size": 4.2, "mean_absolute_difference_in_changes_between_members_as_percent_of_their_mean_size": 4.9}}}, {"quantity": "the size of ⁷¹Ga's C_Q at the nearest metal to an H on metal at charge +2, in MHz", "methods_and_checks": ["Plane-wave PAW DFT in VASP 6.6.1, with the potentials In_d, Ga_d_GW, Zn, O and H, at 450 eV, in a periodic amorphous cell of about 72 metal atoms, made self-consistent at the one k-point (¼, ¼, ¼). Each run begins with a rough one in PBEsol, which in a charged cell gives a BRMIX warning, as it starts from neutral atoms. Every run is a single point at a structure that r²SCAN relaxed in our DFT code, in a cell that a learned potential had quenched. A defect's structure is a minimum from a search about one site. It needn't be the lowest there, nor its charge the stable one. The cell has one defect for about 100 O, and a uniform background cancels any charge. Its O are matched to the perfect film's by the least movement, which also names any vacant site, and a distance from the defect is from the nearest of that site and its H. r²SCAN and LAK are meta-GGAs, and HSE06 is a screened hybrid. A quadrupole coupling, as NMR sees it, is C_Q = eQV_zz/h, where V_zz is the largest principal value in size of the electric field gradient at the nucleus, with the atoms at rest and no spin. η is that tensor's asymmetry, from 0 to 1, and near 1 the sign of C_Q means little. Q is 2.85783 for ²H, −25.58 for ¹⁷O, 772 for ¹¹⁵In, 107 for ⁷¹Ga and 122 for ⁶⁷Zn, in mb (Pyykkö, Mol. Phys. 116, 1328, 2018), the last good to 8%. The cores are frozen, so their polarisation is left out. The atoms described are any H, any hydroxyl's O, the nearest metal to any H on metal and, where electrons are trapped, the nearby metal or pair of metals whose spheres gain most s electrons in r²SCAN. Beside an H, those must also match the metals that hold the electrons in our DFT code. If that leaves no O or no metal, the most changed one is added, which is that within 4 Å whose 1s level the defect moves most, up or down. In, Ga and Zn count as bonded to O within 2.65, 2.35 and 2.5 Å, and to H within 2.45, 2.2 and 2.25, and H to O within 1.3. Against PySCF's r²SCAN with all electrons in 11 small molecules, the gradients at In, Ga and Zn were on average 10 to 12% too small with the usual potentials, and 2 to 4% with semicore ones, which free the next s and p shells. With either they were about 4% too small at O, and 3% too large at H. In four cells of amorphous InGaZnO₄, semicore potentials raised In's by 10%, Ga's by 9% and Zn's by 4%. No value here is corrected for that. In five defects' cells with the usual potentials, a cutoff of 600 eV or four k-points moved an element's in r²SCAN by under 1% on average. No larger cell was tried, and no second code has repeated a film. Against seven measured couplings of Zn, Ga and O in crystalline oxides and hydroxides, r²SCAN's median miss was 20%, which misses our bar of 15%, LAK's 20% and HSE06's 18%. r²SCAN's were 20 to 26% too small at three Ga, 43% at the one Zn, and up to 17% too large at three O. With semicore potentials, which we tried afterwards, its median miss was 18%. We found none at In or H, or in a film."], "members": [{"member": "cell 1, site 86, Ga 8 (3 O and 1 H)", "note": "Its form leaves a lasting rearrangement of the film.", "r²SCAN": 7.3, "LAK": 7.3, "HSE06": 7.7}, {"member": "cell 3, site 84, Ga 4 (3 O and 1 H)", "r²SCAN": 7.9, "LAK": 7.9, "HSE06": 8.3}, {"member": "cell 4, site 130, Ga 6 (3 O and 1 H)", "r²SCAN": 13.5, "LAK": 13.5, "HSE06": 13.9}, {"member": "cell 6, site 100, Ga 3 (3 O and 1 H)", "r²SCAN": 10.8, "LAK": 10.5, "HSE06": 11.4}], "agreement": {"margin": 0.2, "all methods": {"on_each_member's_sign": {"agree": 4, "disagree": 0}, "on_each_pair's_order": {"agree": 6, "disagree": 0}}, "LAK against r²SCAN": {"on_each_member's_sign": {"agree": 4, "disagree": 0}, "on_each_pair's_order": {"agree": 6, "disagree": 0}, "mean_difference": -0.075, "mean_absolute_difference_as_percent_of_the_mean_size": 0.8, "mean_absolute_difference_in_changes_between_members_as_percent_of_their_mean_size": 4.2}, "HSE06 against r²SCAN": {"on_each_member's_sign": {"agree": 4, "disagree": 0}, "on_each_pair's_order": {"agree": 6, "disagree": 0}, "mean_difference": 0.45, "mean_absolute_difference_as_percent_of_the_mean_size": 4.6, "mean_absolute_difference_in_changes_between_members_as_percent_of_their_mean_size": 2.8}}}, {"quantity": "the size of ²H's C_Q at an H on metal at charge 0, in MHz", "methods_and_checks": ["Plane-wave PAW DFT in VASP 6.6.1, with the potentials In_d, Ga_d_GW, Zn, O and H, at 450 eV, in a periodic amorphous cell of about 72 metal atoms, made self-consistent at the one k-point (¼, ¼, ¼). Each run begins with a rough one in PBEsol, which in a charged cell gives a BRMIX warning, as it starts from neutral atoms. Every run is a single point at a structure that r²SCAN relaxed in our DFT code, in a cell that a learned potential had quenched. A defect's structure is a minimum from a search about one site. It needn't be the lowest there, nor its charge the stable one. The cell has one defect for about 100 O, and a uniform background cancels any charge. Its O are matched to the perfect film's by the least movement, which also names any vacant site, and a distance from the defect is from the nearest of that site and its H. r²SCAN and LAK are meta-GGAs, and HSE06 is a screened hybrid. A quadrupole coupling, as NMR sees it, is C_Q = eQV_zz/h, where V_zz is the largest principal value in size of the electric field gradient at the nucleus, with the atoms at rest and no spin. η is that tensor's asymmetry, from 0 to 1, and near 1 the sign of C_Q means little. Q is 2.85783 for ²H, −25.58 for ¹⁷O, 772 for ¹¹⁵In, 107 for ⁷¹Ga and 122 for ⁶⁷Zn, in mb (Pyykkö, Mol. Phys. 116, 1328, 2018), the last good to 8%. The cores are frozen, so their polarisation is left out. The atoms described are any H, any hydroxyl's O, the nearest metal to any H on metal and, where electrons are trapped, the nearby metal or pair of metals whose spheres gain most s electrons in r²SCAN. Beside an H, those must also match the metals that hold the electrons in our DFT code. If that leaves no O or no metal, the most changed one is added, which is that within 4 Å whose 1s level the defect moves most, up or down. In, Ga and Zn count as bonded to O within 2.65, 2.35 and 2.5 Å, and to H within 2.45, 2.2 and 2.25, and H to O within 1.3. Against PySCF's r²SCAN with all electrons in 11 small molecules, the gradients at In, Ga and Zn were on average 10 to 12% too small with the usual potentials, and 2 to 4% with semicore ones, which free the next s and p shells. With either they were about 4% too small at O, and 3% too large at H. In four cells of amorphous InGaZnO₄, semicore potentials raised In's by 10%, Ga's by 9% and Zn's by 4%. No value here is corrected for that. In five defects' cells with the usual potentials, a cutoff of 600 eV or four k-points moved an element's in r²SCAN by under 1% on average. No larger cell was tried, and no second code has repeated a film. Against seven measured couplings of Zn, Ga and O in crystalline oxides and hydroxides, r²SCAN's median miss was 20%, which misses our bar of 15%, LAK's 20% and HSE06's 18%. r²SCAN's were 20 to 26% too small at three Ga, 43% at the one Zn, and up to 17% too large at three O. With semicore potentials, which we tried afterwards, its median miss was 18%. We found none at In or H, or in a film."], "members": [{"member": "cell 1, site 86, H 149 (GaZn)", "note": "Its form leaves a lasting rearrangement of the film.", "r²SCAN": 0.09, "LAK": 0.094, "HSE06": 0.093}, {"member": "cell 1, site 86, H 150 (GaZn)", "note": "Its form leaves a lasting rearrangement of the film.", "r²SCAN": 0.058, "LAK": 0.06, "HSE06": 0.06}, {"member": "cell 2, site 108, H 149 (Zn3)", "r²SCAN": 0.062, "LAK": 0.064, "HSE06": 0.064}, {"member": "cell 2, site 108, H 150 (Zn2)", "r²SCAN": 0.087, "LAK": 0.089, "HSE06": 0.089}, {"member": "cell 3, site 84, H 149 (GaZn)", "note": "Its form leaves a lasting rearrangement of the film.", "r²SCAN": 0.064, "LAK": 0.067, "HSE06": 0.065}, {"member": "cell 3, site 84, H 150 (Zn2)", "note": "Its form leaves a lasting rearrangement of the film.", "r²SCAN": 0.057, "LAK": 0.059, "HSE06": 0.059}, {"member": "cell 4, site 130, H 149 (GaZn)", "r²SCAN": 0.067, "LAK": 0.069, "HSE06": 0.068}, {"member": "cell 4, site 130, H 150 (Zn3)", "r²SCAN": 0.039, "LAK": 0.04, "HSE06": 0.042}, {"member": "cell 5, site 117, H 149 (Zn2)", "note": "Its form leaves a lasting rearrangement of the film.", "r²SCAN": 0.045, "LAK": 0.046, "HSE06": 0.046}, {"member": "cell 5, site 117, H 150 (Zn3)", "note": "Its form leaves a lasting rearrangement of the film.", "r²SCAN": 0.05, "LAK": 0.051, "HSE06": 0.051}, {"member": "cell 6, site 100, H 149 (GaZn)", "note": "Its form leaves a lasting rearrangement of the film. Its form lies over another that a wider search found at its site.", "r²SCAN": 0.063, "LAK": 0.065, "HSE06": 0.064}, {"member": "cell 6, site 100, H 150 (Zn2)", "note": "Its form leaves a lasting rearrangement of the film. Its form lies over another that a wider search found at its site.", "r²SCAN": 0.052, "LAK": 0.054, "HSE06": 0.053}, {"member": "cell 6, site 100, from a later search, H 149 (GaZn)", "r²SCAN": 0.064, "LAK": 0.067, "HSE06": 0.066}, {"member": "cell 6, site 100, from a later search, H 150 (Zn2)", "r²SCAN": 0.051, "LAK": 0.053, "HSE06": 0.053}, {"member": "cell 7, site 147, H 149 (Zn3)", "note": "Its form leaves a lasting rearrangement of the film.", "r²SCAN": 0.039, "LAK": 0.04, "HSE06": 0.042}, {"member": "cell 7, site 147, H 150 (Zn2)", "note": "Its form leaves a lasting rearrangement of the film.", "r²SCAN": 0.087, "LAK": 0.089, "HSE06": 0.089}], "agreement": {"margin": 0.002, "all methods": {"on_each_member's_sign": {"agree": 16, "disagree": 0}, "on_each_pair's_order": {"agree": 106, "disagree": 0, "too_close_to_tell": 14}}, "LAK against r²SCAN": {"on_each_member's_sign": {"agree": 16, "disagree": 0}, "on_each_pair's_order": {"agree": 106, "disagree": 0, "too_close_to_tell": 14}, "mean_difference": 0.002, "mean_absolute_difference_as_percent_of_the_mean_size": 3.3, "mean_absolute_difference_in_changes_between_members_as_percent_of_their_mean_size": 4.7}, "HSE06 against r²SCAN": {"on_each_member's_sign": {"agree": 16, "disagree": 0}, "on_each_pair's_order": {"agree": 107, "disagree": 0, "too_close_to_tell": 13}, "mean_difference": 0.00181, "mean_absolute_difference_as_percent_of_the_mean_size": 3.0, "mean_absolute_difference_in_changes_between_members_as_percent_of_their_mean_size": 4.5}}}, {"quantity": "the size of ²H's C_Q at an H on metal at charge +2, in MHz", "methods_and_checks": ["Plane-wave PAW DFT in VASP 6.6.1, with the potentials In_d, Ga_d_GW, Zn, O and H, at 450 eV, in a periodic amorphous cell of about 72 metal atoms, made self-consistent at the one k-point (¼, ¼, ¼). Each run begins with a rough one in PBEsol, which in a charged cell gives a BRMIX warning, as it starts from neutral atoms. Every run is a single point at a structure that r²SCAN relaxed in our DFT code, in a cell that a learned potential had quenched. A defect's structure is a minimum from a search about one site. It needn't be the lowest there, nor its charge the stable one. The cell has one defect for about 100 O, and a uniform background cancels any charge. Its O are matched to the perfect film's by the least movement, which also names any vacant site, and a distance from the defect is from the nearest of that site and its H. r²SCAN and LAK are meta-GGAs, and HSE06 is a screened hybrid. A quadrupole coupling, as NMR sees it, is C_Q = eQV_zz/h, where V_zz is the largest principal value in size of the electric field gradient at the nucleus, with the atoms at rest and no spin. η is that tensor's asymmetry, from 0 to 1, and near 1 the sign of C_Q means little. Q is 2.85783 for ²H, −25.58 for ¹⁷O, 772 for ¹¹⁵In, 107 for ⁷¹Ga and 122 for ⁶⁷Zn, in mb (Pyykkö, Mol. Phys. 116, 1328, 2018), the last good to 8%. The cores are frozen, so their polarisation is left out. The atoms described are any H, any hydroxyl's O, the nearest metal to any H on metal and, where electrons are trapped, the nearby metal or pair of metals whose spheres gain most s electrons in r²SCAN. Beside an H, those must also match the metals that hold the electrons in our DFT code. If that leaves no O or no metal, the most changed one is added, which is that within 4 Å whose 1s level the defect moves most, up or down. In, Ga and Zn count as bonded to O within 2.65, 2.35 and 2.5 Å, and to H within 2.45, 2.2 and 2.25, and H to O within 1.3. Against PySCF's r²SCAN with all electrons in 11 small molecules, the gradients at In, Ga and Zn were on average 10 to 12% too small with the usual potentials, and 2 to 4% with semicore ones, which free the next s and p shells. With either they were about 4% too small at O, and 3% too large at H. In four cells of amorphous InGaZnO₄, semicore potentials raised In's by 10%, Ga's by 9% and Zn's by 4%. No value here is corrected for that. In five defects' cells with the usual potentials, a cutoff of 600 eV or four k-points moved an element's in r²SCAN by under 1% on average. No larger cell was tried, and no second code has repeated a film. Against seven measured couplings of Zn, Ga and O in crystalline oxides and hydroxides, r²SCAN's median miss was 20%, which misses our bar of 15%, LAK's 20% and HSE06's 18%. r²SCAN's were 20 to 26% too small at three Ga, 43% at the one Zn, and up to 17% too large at three O. With semicore potentials, which we tried afterwards, its median miss was 18%. We found none at In or H, or in a film."], "members": [{"member": "cell 1, site 86, H 149 (GaZn)", "note": "Its form leaves a lasting rearrangement of the film.", "r²SCAN": 0.072, "LAK": 0.075, "HSE06": 0.074}, {"member": "cell 2, site 108, H 149 (Zn2)", "r²SCAN": 0.044, "LAK": 0.045, "HSE06": 0.046}, {"member": "cell 3, site 84, H 149 (GaZn)", "r²SCAN": 0.062, "LAK": 0.065, "HSE06": 0.063}, {"member": "cell 4, site 130, H 149 (GaZn)", "r²SCAN": 0.066, "LAK": 0.069, "HSE06": 0.068}, {"member": "cell 5, site 117, H 149 (Zn2)", "r²SCAN": 0.046, "LAK": 0.047, "HSE06": 0.048}, {"member": "cell 6, site 100, H 149 (GaZn)", "r²SCAN": 0.065, "LAK": 0.067, "HSE06": 0.066}, {"member": "cell 7, site 147, H 149 (Zn2)", "r²SCAN": 0.039, "LAK": 0.04, "HSE06": 0.041}], "agreement": {"margin": 0.002, "all methods": {"on_each_member's_sign": {"agree": 7, "disagree": 0}, "on_each_pair's_order": {"agree": 18, "disagree": 0, "too_close_to_tell": 3}}, "LAK against r²SCAN": {"on_each_member's_sign": {"agree": 7, "disagree": 0}, "on_each_pair's_order": {"agree": 18, "disagree": 0, "too_close_to_tell": 3}, "mean_difference": 0.002, "mean_absolute_difference_as_percent_of_the_mean_size": 3.6, "mean_absolute_difference_in_changes_between_members_as_percent_of_their_mean_size": 7.4}, "HSE06 against r²SCAN": {"on_each_member's_sign": {"agree": 7, "disagree": 0}, "on_each_pair's_order": {"agree": 19, "disagree": 0, "too_close_to_tell": 2}, "mean_difference": 0.00171, "mean_absolute_difference_as_percent_of_the_mean_size": 3.0, "mean_absolute_difference_in_changes_between_members_as_percent_of_their_mean_size": 3.1}}}, {"quantity": "the size of ²H's C_Q at a hydroxyl's H at charge +2, in MHz", "methods_and_checks": ["Plane-wave PAW DFT in VASP 6.6.1, with the potentials In_d, Ga_d_GW, Zn, O and H, at 450 eV, in a periodic amorphous cell of about 72 metal atoms, made self-consistent at the one k-point (¼, ¼, ¼). Each run begins with a rough one in PBEsol, which in a charged cell gives a BRMIX warning, as it starts from neutral atoms. Every run is a single point at a structure that r²SCAN relaxed in our DFT code, in a cell that a learned potential had quenched. A defect's structure is a minimum from a search about one site. It needn't be the lowest there, nor its charge the stable one. The cell has one defect for about 100 O, and a uniform background cancels any charge. Its O are matched to the perfect film's by the least movement, which also names any vacant site, and a distance from the defect is from the nearest of that site and its H. r²SCAN and LAK are meta-GGAs, and HSE06 is a screened hybrid. A quadrupole coupling, as NMR sees it, is C_Q = eQV_zz/h, where V_zz is the largest principal value in size of the electric field gradient at the nucleus, with the atoms at rest and no spin. η is that tensor's asymmetry, from 0 to 1, and near 1 the sign of C_Q means little. Q is 2.85783 for ²H, −25.58 for ¹⁷O, 772 for ¹¹⁵In, 107 for ⁷¹Ga and 122 for ⁶⁷Zn, in mb (Pyykkö, Mol. Phys. 116, 1328, 2018), the last good to 8%. The cores are frozen, so their polarisation is left out. The atoms described are any H, any hydroxyl's O, the nearest metal to any H on metal and, where electrons are trapped, the nearby metal or pair of metals whose spheres gain most s electrons in r²SCAN. Beside an H, those must also match the metals that hold the electrons in our DFT code. If that leaves no O or no metal, the most changed one is added, which is that within 4 Å whose 1s level the defect moves most, up or down. In, Ga and Zn count as bonded to O within 2.65, 2.35 and 2.5 Å, and to H within 2.45, 2.2 and 2.25, and H to O within 1.3. Against PySCF's r²SCAN with all electrons in 11 small molecules, the gradients at In, Ga and Zn were on average 10 to 12% too small with the usual potentials, and 2 to 4% with semicore ones, which free the next s and p shells. With either they were about 4% too small at O, and 3% too large at H. In four cells of amorphous InGaZnO₄, semicore potentials raised In's by 10%, Ga's by 9% and Zn's by 4%. No value here is corrected for that. In five defects' cells with the usual potentials, a cutoff of 600 eV or four k-points moved an element's in r²SCAN by under 1% on average. No larger cell was tried, and no second code has repeated a film. Against seven measured couplings of Zn, Ga and O in crystalline oxides and hydroxides, r²SCAN's median miss was 20%, which misses our bar of 15%, LAK's 20% and HSE06's 18%. r²SCAN's were 20 to 26% too small at three Ga, 43% at the one Zn, and up to 17% too large at three O. With semicore potentials, which we tried afterwards, its median miss was 18%. We found none at In or H, or in a film."], "members": [{"member": "cell 1, site 86, H 150 (Zn2)", "note": "Its form leaves a lasting rearrangement of the film.", "r²SCAN": 0.292, "LAK": 0.291, "HSE06": 0.294}, {"member": "cell 2, site 108, H 150 (Zn3)", "r²SCAN": 0.268, "LAK": 0.267, "HSE06": 0.269}, {"member": "cell 3, site 84, H 150 (Zn3)", "r²SCAN": 0.299, "LAK": 0.3, "HSE06": 0.301}, {"member": "cell 4, site 130, H 150 (Zn3)", "r²SCAN": 0.301, "LAK": 0.302, "HSE06": 0.302}, {"member": "cell 5, site 117, H 150 (Zn3)", "r²SCAN": 0.305, "LAK": 0.305, "HSE06": 0.307}, {"member": "cell 6, site 100, H 150 (Zn3)", "r²SCAN": 0.269, "LAK": 0.268, "HSE06": 0.27}, {"member": "cell 7, site 147, H 150 (GaZn2)", "r²SCAN": 0.201, "LAK": 0.199, "HSE06": 0.202}], "agreement": {"margin": 0.002, "all methods": {"on_each_member's_sign": {"agree": 7, "disagree": 0}, "on_each_pair's_order": {"agree": 19, "disagree": 0, "too_close_to_tell": 2}}, "LAK against r²SCAN": {"on_each_member's_sign": {"agree": 7, "disagree": 0}, "on_each_pair's_order": {"agree": 19, "disagree": 0, "too_close_to_tell": 2}, "mean_difference": -0.000429, "mean_absolute_difference_as_percent_of_the_mean_size": 0.4, "mean_absolute_difference_in_changes_between_members_as_percent_of_their_mean_size": 3.4}, "HSE06 against r²SCAN": {"on_each_member's_sign": {"agree": 7, "disagree": 0}, "on_each_pair's_order": {"agree": 19, "disagree": 0, "too_close_to_tell": 2}, "mean_difference": 0.00143, "mean_absolute_difference_as_percent_of_the_mean_size": 0.5, "mean_absolute_difference_in_changes_between_members_as_percent_of_their_mean_size": 1.5}}}, {"quantity": "the size of ¹⁷O's C_Q at the most changed O within 4 Å at charge 0, in MHz", "methods_and_checks": ["Plane-wave PAW DFT in VASP 6.6.1, with the potentials In_d, Ga_d_GW, Zn, O and H, at 450 eV, in a periodic amorphous cell of about 72 metal atoms, made self-consistent at the one k-point (¼, ¼, ¼). Each run begins with a rough one in PBEsol, which in a charged cell gives a BRMIX warning, as it starts from neutral atoms. Every run is a single point at a structure that r²SCAN relaxed in our DFT code, in a cell that a learned potential had quenched. A defect's structure is a minimum from a search about one site. It needn't be the lowest there, nor its charge the stable one. The cell has one defect for about 100 O, and a uniform background cancels any charge. Its O are matched to the perfect film's by the least movement, which also names any vacant site, and a distance from the defect is from the nearest of that site and its H. r²SCAN and LAK are meta-GGAs, and HSE06 is a screened hybrid. A quadrupole coupling, as NMR sees it, is C_Q = eQV_zz/h, where V_zz is the largest principal value in size of the electric field gradient at the nucleus, with the atoms at rest and no spin. η is that tensor's asymmetry, from 0 to 1, and near 1 the sign of C_Q means little. Q is 2.85783 for ²H, −25.58 for ¹⁷O, 772 for ¹¹⁵In, 107 for ⁷¹Ga and 122 for ⁶⁷Zn, in mb (Pyykkö, Mol. Phys. 116, 1328, 2018), the last good to 8%. The cores are frozen, so their polarisation is left out. The atoms described are any H, any hydroxyl's O, the nearest metal to any H on metal and, where electrons are trapped, the nearby metal or pair of metals whose spheres gain most s electrons in r²SCAN. Beside an H, those must also match the metals that hold the electrons in our DFT code. If that leaves no O or no metal, the most changed one is added, which is that within 4 Å whose 1s level the defect moves most, up or down. In, Ga and Zn count as bonded to O within 2.65, 2.35 and 2.5 Å, and to H within 2.45, 2.2 and 2.25, and H to O within 1.3. Against PySCF's r²SCAN with all electrons in 11 small molecules, the gradients at In, Ga and Zn were on average 10 to 12% too small with the usual potentials, and 2 to 4% with semicore ones, which free the next s and p shells. With either they were about 4% too small at O, and 3% too large at H. In four cells of amorphous InGaZnO₄, semicore potentials raised In's by 10%, Ga's by 9% and Zn's by 4%. No value here is corrected for that. In five defects' cells with the usual potentials, a cutoff of 600 eV or four k-points moved an element's in r²SCAN by under 1% on average. No larger cell was tried, and no second code has repeated a film. Against seven measured couplings of Zn, Ga and O in crystalline oxides and hydroxides, r²SCAN's median miss was 20%, which misses our bar of 15%, LAK's 20% and HSE06's 18%. r²SCAN's were 20 to 26% too small at three Ga, 43% at the one Zn, and up to 17% too large at three O. With semicore potentials, which we tried afterwards, its median miss was 18%. We found none at In or H, or in a film."], "members": [{"member": "cell 1, site 86, O 95 (GaZn2)", "note": "Its form leaves a lasting rearrangement of the film.", "r²SCAN": 5.45, "LAK": 5.25, "HSE06": 5.53}, {"member": "cell 2, site 108, O 123 (Zn3)", "r²SCAN": 4.07, "LAK": 3.8, "HSE06": 4.15}, {"member": "cell 3, site 84, O 90 (Zn4)", "note": "Its form leaves a lasting rearrangement of the film.", "r²SCAN": 2.26, "LAK": 2.25, "HSE06": 2.26}, {"member": "cell 4, site 130, O 74 (GaZn2)", "r²SCAN": 4.07, "LAK": 3.75, "HSE06": 4.22}, {"member": "cell 5, site 117, O 95 (Zn3)", "note": "Its form leaves a lasting rearrangement of the film.", "r²SCAN": 4.97, "LAK": 4.63, "HSE06": 5.15}, {"member": "cell 6, site 100, O 116 (Zn3)", "note": "Its form leaves a lasting rearrangement of the film. Its form lies over another that a wider search found at its site.", "r²SCAN": 4.08, "LAK": 3.93, "HSE06": 4.21}, {"member": "cell 6, site 100, from a later search, O 81 (Zn4)", "r²SCAN": 1.32, "LAK": 1.22, "HSE06": 1.38}, {"member": "cell 7, site 147, O 95 (GaZn2)", "note": "Its form leaves a lasting rearrangement of the film.", "r²SCAN": 4.38, "LAK": 4.16, "HSE06": 4.5}], "agreement": {"margin": 0.02, "all methods": {"on_each_member's_sign": {"agree": 8, "disagree": 0}, "on_each_pair's_order": {"agree": 25, "disagree": 1, "too_close_to_tell": 2}}, "LAK against r²SCAN": {"on_each_member's_sign": {"agree": 8, "disagree": 0}, "on_each_pair's_order": {"agree": 25, "disagree": 0, "too_close_to_tell": 3}, "mean_difference": -0.201, "mean_absolute_difference_as_percent_of_the_mean_size": 5.3, "mean_absolute_difference_in_changes_between_members_as_percent_of_their_mean_size": 8.7}, "HSE06 against r²SCAN": {"on_each_member's_sign": {"agree": 8, "disagree": 0}, "on_each_pair's_order": {"agree": 25, "disagree": 0, "too_close_to_tell": 3}, "mean_difference": 0.1, "mean_absolute_difference_as_percent_of_the_mean_size": 2.6, "mean_absolute_difference_in_changes_between_members_as_percent_of_their_mean_size": 4.4}}}, {"quantity": "the size of ¹⁷O's C_Q at a hydroxyl's O at charge +2, in MHz", "methods_and_checks": ["Plane-wave PAW DFT in VASP 6.6.1, with the potentials In_d, Ga_d_GW, Zn, O and H, at 450 eV, in a periodic amorphous cell of about 72 metal atoms, made self-consistent at the one k-point (¼, ¼, ¼). Each run begins with a rough one in PBEsol, which in a charged cell gives a BRMIX warning, as it starts from neutral atoms. Every run is a single point at a structure that r²SCAN relaxed in our DFT code, in a cell that a learned potential had quenched. A defect's structure is a minimum from a search about one site. It needn't be the lowest there, nor its charge the stable one. The cell has one defect for about 100 O, and a uniform background cancels any charge. Its O are matched to the perfect film's by the least movement, which also names any vacant site, and a distance from the defect is from the nearest of that site and its H. r²SCAN and LAK are meta-GGAs, and HSE06 is a screened hybrid. A quadrupole coupling, as NMR sees it, is C_Q = eQV_zz/h, where V_zz is the largest principal value in size of the electric field gradient at the nucleus, with the atoms at rest and no spin. η is that tensor's asymmetry, from 0 to 1, and near 1 the sign of C_Q means little. Q is 2.85783 for ²H, −25.58 for ¹⁷O, 772 for ¹¹⁵In, 107 for ⁷¹Ga and 122 for ⁶⁷Zn, in mb (Pyykkö, Mol. Phys. 116, 1328, 2018), the last good to 8%. The cores are frozen, so their polarisation is left out. The atoms described are any H, any hydroxyl's O, the nearest metal to any H on metal and, where electrons are trapped, the nearby metal or pair of metals whose spheres gain most s electrons in r²SCAN. Beside an H, those must also match the metals that hold the electrons in our DFT code. If that leaves no O or no metal, the most changed one is added, which is that within 4 Å whose 1s level the defect moves most, up or down. In, Ga and Zn count as bonded to O within 2.65, 2.35 and 2.5 Å, and to H within 2.45, 2.2 and 2.25, and H to O within 1.3. Against PySCF's r²SCAN with all electrons in 11 small molecules, the gradients at In, Ga and Zn were on average 10 to 12% too small with the usual potentials, and 2 to 4% with semicore ones, which free the next s and p shells. With either they were about 4% too small at O, and 3% too large at H. In four cells of amorphous InGaZnO₄, semicore potentials raised In's by 10%, Ga's by 9% and Zn's by 4%. No value here is corrected for that. In five defects' cells with the usual potentials, a cutoff of 600 eV or four k-points moved an element's in r²SCAN by under 1% on average. No larger cell was tried, and no second code has repeated a film. Against seven measured couplings of Zn, Ga and O in crystalline oxides and hydroxides, r²SCAN's median miss was 20%, which misses our bar of 15%, LAK's 20% and HSE06's 18%. r²SCAN's were 20 to 26% too small at three Ga, 43% at the one Zn, and up to 17% too large at three O. With semicore potentials, which we tried afterwards, its median miss was 18%. We found none at In or H, or in a film."], "members": [{"member": "cell 1, site 86, O 97 (Zn2)", "note": "Its form leaves a lasting rearrangement of the film.", "r²SCAN": 6.12, "LAK": 6.44, "HSE06": 6.2}, {"member": "cell 2, site 108, O 132 (Zn3)", "r²SCAN": 5.53, "LAK": 5.86, "HSE06": 5.58}, {"member": "cell 3, site 84, O 93 (Zn3)", "r²SCAN": 6.35, "LAK": 6.58, "HSE06": 6.42}, {"member": "cell 4, site 130, O 82 (Zn3)", "r²SCAN": 6.77, "LAK": 7.08, "HSE06": 6.8}, {"member": "cell 5, site 117, O 140 (Zn3)", "r²SCAN": 6.92, "LAK": 7.31, "HSE06": 6.97}, {"member": "cell 6, site 100, O 81 (Zn3)", "r²SCAN": 6.1, "LAK": 6.47, "HSE06": 6.11}, {"member": "cell 7, site 147, O 147 (GaZn2)", "r²SCAN": 5.01, "LAK": 5.25, "HSE06": 5.09}], "agreement": {"margin": 0.02, "all methods": {"on_each_member's_sign": {"agree": 7, "disagree": 0}, "on_each_pair's_order": {"agree": 20, "disagree": 1}}, "LAK against r²SCAN": {"on_each_member's_sign": {"agree": 7, "disagree": 0}, "on_each_pair's_order": {"agree": 20, "disagree": 0, "too_close_to_tell": 1}, "mean_difference": 0.313, "mean_absolute_difference_as_percent_of_the_mean_size": 5.1, "mean_absolute_difference_in_changes_between_members_as_percent_of_their_mean_size": 9.0}, "HSE06 against r²SCAN": {"on_each_member's_sign": {"agree": 7, "disagree": 0}, "on_each_pair's_order": {"agree": 20, "disagree": 0, "too_close_to_tell": 1}, "mean_difference": 0.0529, "mean_absolute_difference_as_percent_of_the_mean_size": 0.9, "mean_absolute_difference_in_changes_between_members_as_percent_of_their_mean_size": 3.9}}}, {"quantity": "the size of ⁶⁷Zn's C_Q at the nearest metal to an H on metal at charge 0, in MHz", "methods_and_checks": ["Plane-wave PAW DFT in VASP 6.6.1, with the potentials In_d, Ga_d_GW, Zn, O and H, at 450 eV, in a periodic amorphous cell of about 72 metal atoms, made self-consistent at the one k-point (¼, ¼, ¼). Each run begins with a rough one in PBEsol, which in a charged cell gives a BRMIX warning, as it starts from neutral atoms. Every run is a single point at a structure that r²SCAN relaxed in our DFT code, in a cell that a learned potential had quenched. A defect's structure is a minimum from a search about one site. It needn't be the lowest there, nor its charge the stable one. The cell has one defect for about 100 O, and a uniform background cancels any charge. Its O are matched to the perfect film's by the least movement, which also names any vacant site, and a distance from the defect is from the nearest of that site and its H. r²SCAN and LAK are meta-GGAs, and HSE06 is a screened hybrid. A quadrupole coupling, as NMR sees it, is C_Q = eQV_zz/h, where V_zz is the largest principal value in size of the electric field gradient at the nucleus, with the atoms at rest and no spin. η is that tensor's asymmetry, from 0 to 1, and near 1 the sign of C_Q means little. Q is 2.85783 for ²H, −25.58 for ¹⁷O, 772 for ¹¹⁵In, 107 for ⁷¹Ga and 122 for ⁶⁷Zn, in mb (Pyykkö, Mol. Phys. 116, 1328, 2018), the last good to 8%. The cores are frozen, so their polarisation is left out. The atoms described are any H, any hydroxyl's O, the nearest metal to any H on metal and, where electrons are trapped, the nearby metal or pair of metals whose spheres gain most s electrons in r²SCAN. Beside an H, those must also match the metals that hold the electrons in our DFT code. If that leaves no O or no metal, the most changed one is added, which is that within 4 Å whose 1s level the defect moves most, up or down. In, Ga and Zn count as bonded to O within 2.65, 2.35 and 2.5 Å, and to H within 2.45, 2.2 and 2.25, and H to O within 1.3. Against PySCF's r²SCAN with all electrons in 11 small molecules, the gradients at In, Ga and Zn were on average 10 to 12% too small with the usual potentials, and 2 to 4% with semicore ones, which free the next s and p shells. With either they were about 4% too small at O, and 3% too large at H. In four cells of amorphous InGaZnO₄, semicore potentials raised In's by 10%, Ga's by 9% and Zn's by 4%. No value here is corrected for that. In five defects' cells with the usual potentials, a cutoff of 600 eV or four k-points moved an element's in r²SCAN by under 1% on average. No larger cell was tried, and no second code has repeated a film. Against seven measured couplings of Zn, Ga and O in crystalline oxides and hydroxides, r²SCAN's median miss was 20%, which misses our bar of 15%, LAK's 20% and HSE06's 18%. r²SCAN's were 20 to 26% too small at three Ga, 43% at the one Zn, and up to 17% too large at three O. With semicore potentials, which we tried afterwards, its median miss was 18%. We found none at In or H, or in a film."], "members": [{"member": "cell 2, site 108, Zn 68 (3 O and 1 H)", "r²SCAN": 15.1, "LAK": 15.4, "HSE06": 15.6}, {"member": "cell 2, site 108, Zn 69 (2 O and 2 H)", "r²SCAN": 16.2, "LAK": 16.4, "HSE06": 16.9}, {"member": "cell 3, site 84, Zn 54 (3 O and 1 H)", "note": "Its form leaves a lasting rearrangement of the film.", "r²SCAN": 14.9, "LAK": 15.3, "HSE06": 15.5}, {"member": "cell 4, site 130, Zn 18 (2 O and 2 H)", "r²SCAN": 45.0, "LAK": 45.8, "HSE06": 46.2}, {"member": "cell 5, site 117, Zn 19 (3 O and 2 H)", "note": "Its form leaves a lasting rearrangement of the film.", "r²SCAN": 21.9, "LAK": 22.4, "HSE06": 23.0}, {"member": "cell 5, site 117, Zn 60 (3 O and 1 H)", "note": "Its form leaves a lasting rearrangement of the film.", "r²SCAN": 16.3, "LAK": 16.5, "HSE06": 17.0}, {"member": "cell 6, site 100, Zn 51 (3 O and 1 H)", "note": "Its form leaves a lasting rearrangement of the film. Its form lies over another that a wider search found at its site.", "r²SCAN": 38.9, "LAK": 39.9, "HSE06": 39.7}, {"member": "cell 6, site 100, from a later search, Zn 51 (3 O and 1 H)", "r²SCAN": 18.3, "LAK": 18.6, "HSE06": 18.4}, {"member": "cell 7, site 147, Zn 35 (3 O and 1 H)", "note": "Its form leaves a lasting rearrangement of the film.", "r²SCAN": 18.2, "LAK": 18.4, "HSE06": 18.7}, {"member": "cell 7, site 147, Zn 46 (3 O and 1 H)", "note": "Its form leaves a lasting rearrangement of the film.", "r²SCAN": 14.5, "LAK": 14.9, "HSE06": 14.9}], "agreement": {"margin": 0.2, "all methods": {"on_each_member's_sign": {"agree": 10, "disagree": 0}, "on_each_pair's_order": {"agree": 42, "disagree": 0, "too_close_to_tell": 3}}, "LAK against r²SCAN": {"on_each_member's_sign": {"agree": 10, "disagree": 0}, "on_each_pair's_order": {"agree": 42, "disagree": 0, "too_close_to_tell": 3}, "mean_difference": 0.43, "mean_absolute_difference_as_percent_of_the_mean_size": 2.0, "mean_absolute_difference_in_changes_between_members_as_percent_of_their_mean_size": 2.7}, "HSE06 against r²SCAN": {"on_each_member's_sign": {"agree": 10, "disagree": 0}, "on_each_pair's_order": {"agree": 42, "disagree": 0, "too_close_to_tell": 3}, "mean_difference": 0.66, "mean_absolute_difference_as_percent_of_the_mean_size": 3.0, "mean_absolute_difference_in_changes_between_members_as_percent_of_their_mean_size": 3.5}}}, {"quantity": "the size of ⁶⁷Zn's C_Q at the nearest metal to an H on metal at charge +2, in MHz", "methods_and_checks": ["Plane-wave PAW DFT in VASP 6.6.1, with the potentials In_d, Ga_d_GW, Zn, O and H, at 450 eV, in a periodic amorphous cell of about 72 metal atoms, made self-consistent at the one k-point (¼, ¼, ¼). Each run begins with a rough one in PBEsol, which in a charged cell gives a BRMIX warning, as it starts from neutral atoms. Every run is a single point at a structure that r²SCAN relaxed in our DFT code, in a cell that a learned potential had quenched. A defect's structure is a minimum from a search about one site. It needn't be the lowest there, nor its charge the stable one. The cell has one defect for about 100 O, and a uniform background cancels any charge. Its O are matched to the perfect film's by the least movement, which also names any vacant site, and a distance from the defect is from the nearest of that site and its H. r²SCAN and LAK are meta-GGAs, and HSE06 is a screened hybrid. A quadrupole coupling, as NMR sees it, is C_Q = eQV_zz/h, where V_zz is the largest principal value in size of the electric field gradient at the nucleus, with the atoms at rest and no spin. η is that tensor's asymmetry, from 0 to 1, and near 1 the sign of C_Q means little. Q is 2.85783 for ²H, −25.58 for ¹⁷O, 772 for ¹¹⁵In, 107 for ⁷¹Ga and 122 for ⁶⁷Zn, in mb (Pyykkö, Mol. Phys. 116, 1328, 2018), the last good to 8%. The cores are frozen, so their polarisation is left out. The atoms described are any H, any hydroxyl's O, the nearest metal to any H on metal and, where electrons are trapped, the nearby metal or pair of metals whose spheres gain most s electrons in r²SCAN. Beside an H, those must also match the metals that hold the electrons in our DFT code. If that leaves no O or no metal, the most changed one is added, which is that within 4 Å whose 1s level the defect moves most, up or down. In, Ga and Zn count as bonded to O within 2.65, 2.35 and 2.5 Å, and to H within 2.45, 2.2 and 2.25, and H to O within 1.3. Against PySCF's r²SCAN with all electrons in 11 small molecules, the gradients at In, Ga and Zn were on average 10 to 12% too small with the usual potentials, and 2 to 4% with semicore ones, which free the next s and p shells. With either they were about 4% too small at O, and 3% too large at H. In four cells of amorphous InGaZnO₄, semicore potentials raised In's by 10%, Ga's by 9% and Zn's by 4%. No value here is corrected for that. In five defects' cells with the usual potentials, a cutoff of 600 eV or four k-points moved an element's in r²SCAN by under 1% on average. No larger cell was tried, and no second code has repeated a film. Against seven measured couplings of Zn, Ga and O in crystalline oxides and hydroxides, r²SCAN's median miss was 20%, which misses our bar of 15%, LAK's 20% and HSE06's 18%. r²SCAN's were 20 to 26% too small at three Ga, 43% at the one Zn, and up to 17% too large at three O. With semicore potentials, which we tried afterwards, its median miss was 18%. We found none at In or H, or in a film."], "members": [{"member": "cell 2, site 108, Zn 69 (3 O and 1 H)", "r²SCAN": 13.1, "LAK": 13.4, "HSE06": 13.7}, {"member": "cell 5, site 117, Zn 19 (3 O and 1 H)", "r²SCAN": 19.0, "LAK": 19.4, "HSE06": 19.7}, {"member": "cell 7, site 147, Zn 61 (3 O and 1 H)", "r²SCAN": 10.9, "LAK": 11.1, "HSE06": 11.5}], "agreement": {"margin": 0.2, "all methods": {"on_each_member's_sign": {"agree": 3, "disagree": 0}, "on_each_pair's_order": {"agree": 3, "disagree": 0}}, "LAK against r²SCAN": {"on_each_member's_sign": {"agree": 3, "disagree": 0}, "on_each_pair's_order": {"agree": 3, "disagree": 0}, "mean_difference": 0.3, "mean_absolute_difference_as_percent_of_the_mean_size": 2.1, "mean_absolute_difference_in_changes_between_members_as_percent_of_their_mean_size": 2.5}, "HSE06 against r²SCAN": {"on_each_member's_sign": {"agree": 3, "disagree": 0}, "on_each_pair's_order": {"agree": 3, "disagree": 0}, "mean_difference": 0.633, "mean_absolute_difference_as_percent_of_the_mean_size": 4.4, "mean_absolute_difference_in_changes_between_members_as_percent_of_their_mean_size": 1.2}}}]}